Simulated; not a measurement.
{"formula": "LaAu4Ge", "space_group": "Cmcm", "property": "Bader charges", "method": {"name": "r²SCAN, with Bader's analysis of the density", "program": "our DFT code", "known_error": "In our tests on over 100 crystals, our DFT code's and VASP's mean charges of an element differed by 0.01 e in the median, and by about 0.3 e at most, in perchlorates, where our DFT code's match a calculation with all the electrons."}, "notes": ["Sites are numbered by element in the order of the structure's list, and are given only where an element's atoms differ by 0.05 e or more.", "A Bader charge is not an oxidation state: in a salt it's usually smaller, and in an alloy it also counts how the atoms share the space.", "Our own script averages the atoms' charges, and gives any maximum of the density on a bond between two like atoms of a non-metal or metalloid to those atoms.", "Electrons between the atoms, as in an electride, count as an atom's unless the density has a maximum there.", "The values leave out spin–orbit coupling."], "structure": {"cell": {"a": 4.369, "b": 16.371, "c": 6.948}, "sites": [["La", "4c", 0, 0.3835, 0.25], ["Au", "4a", 0, 0, 0], ["Au", "4c", 0, 0.5687, 0.25], ["Au", "8f", 0, 0.1721, 0.0525], ["Ge", "4c", 0, 0.7374, 0.25]], "relaxed_in": "r²SCAN", "starting_structure": "a calculated one from the Alexandria database"}, "values": {"mean_charges_e": {"La": 1.73, "Au": -0.49, "Ge": 0.22}, "charges_of_unlike_sites_e": {"Au1": -0.4, "Au2": -0.39, "Au3": -0.58}, "mean_basin_volumes_Å3": {"La": 20.6, "Au": 21.9, "Ge": 15.9}}, "ground_state": {"method": "r²SCAN", "program": "our DFT code", "energy_above_hull_meV_per_atom": 96, "magnetic_order": "none"}, "run_times": {"this_property": ["Our DFT code, r²SCAN single point with Bader charges (12 atoms, 360 k-points): 10 s on 16 vCPUs (AMD EPYC)."]}}